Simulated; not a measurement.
{"formula": "Y2Zr2GaSb", "space_group": "I4mm", "property": "plasma frequency and Fermi velocity", "method": {"name": "r²SCAN", "program": "The DFT code and BoltzTraP2 26.3.1", "known_error": "In our tests on 28 metals, its plasma frequencies missed the measured ones by 13% in the median and were mostly too high, most of all in the magnets Fe and FeSn, at 1.7 and 2.6 times the measured."}, "notes": ["BoltzTraP2 interpolated the bands from 335 irreducible k-points. The sums over the Fermi surface are at 300 K, without spin–orbit coupling. The plasma frequency is Drude's, unscreened. All electrons are taken to have one mean free path λ, which isn't calculated. Correlations that make electrons heavier are left out.", "These are the figures of the magnetic order that is given, and can change much with that order.", "The remaining notes are on the crystal's structure and ground state.", "r²SCAN can give a metal moments that are too large, or that the real one lacks, and can choose the wrong order."], "values": {"plasma_frequency_eV": 2.86, "rms_fermi_velocity_1e5_m_per_s": 3.03, "resistivity_times_mean_free_path_1e-16_ohm_m2": 20.2, "lowest_plasma_frequency_eV": 2.33, "highest_plasma_frequency_eV": 3.09, "resistivity_times_mean_free_path_along_best_axis_1e-16_ohm_m2": 17.4, "resistivity_times_mean_free_path_along_worst_axis_1e-16_ohm_m2": 30.1, "spin_polarisation_of_current_percent": 35}, "structure": {"cell": {"a": 4.281, "c": 16.306}, "sites": [["Y", "2a", 0, 0, 0], ["Y", "2a", 0, 0, 0.3536], ["Zr", "4b", 0, 0.5, 0.1676], ["Ga", "2a", 0, 0, 0.545], ["Sb", "2a", 0, 0, 0.804]], "relaxed_in": "r²SCAN", "starting_structure": "a calculated one from the Open Quantum Materials Database"}, "ground_state": {"method": "r²SCAN", "program": "dft", "energy_above_hull_meV_per_atom": 44, "magnetic_order": "ferromagnetic"}, "notes_on_the_results": {"notes": ["The plasma frequency is 3.09 eV in the ab plane and 2.33 along c, with a root mean square of 2.86.", "The resistivity times λ is 17.4 × 10⁻¹⁶ Ω m² in the ab plane and 30.1 along c, with a harmonic mean of 20.2.", "The mean plasma frequency is 2.35 eV for the majority spin and 1.63 eV for the minority spin, which add in squares. In these sums the two spins have 0.42 and 0.43 states per eV and atom, with root-mean-square velocities of 3.57 and 2.41 × 10⁵ m/s. With one relaxation time, the current's spin polarisation is 35%, in favour of the majority spin."]}, "run_times": {"this_property": ["r²SCAN single point with band energies, 5 runs (6 atoms, 576 k-points, spin-polarised): from 17 s (bands at 60 k-points) to 26 s (bands at 320 k-points) on 16 vCPUs (AMD EPYC), summing to 1.9 min.", "BoltzTraP2, band interpolation and Boltzmann transport, 3 runs (6 atoms, 10 bands): from 4 s (60 irreducible k-points) to 5 s (335 irreducible k-points) on 4 vCPUs (AMD EPYC), summing to 13 s.", "Together these used 31 vCPU-minutes."]}}